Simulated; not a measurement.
{"formula": "Tl3Mn2HfTe6", "space_group": "C2/m", "property": "magnetic ground state among collinear orders", "method": {"name": "r²SCAN+rVV10", "program": "dft", "known_error": "On metals of V to Ni other than oxides and halides in our tests, it told rightly whether a magnet has a net moment or is an antiferromagnet in 82 of 96, made strong magnets' net moments 14% too large on average, and gave moments to 13 of 22 that have no magnetic order. Its competing phases and elements may have used any of our builds. Put on one zero, their energies agreed within 0.13 meV per atom in nine of ten, but about one magnetic run in fifty ended in another state."}, "notes": ["The moments are spins alone, and a site's is that within a sphere whose radius is about 0.4 of its atom's shortest bond.", "The values with spin–orbit coupling rest on a further run, with no atom moved and the spins started along c. All the others leave it out.", "The polarisation is averaged over about 0.1 eV.", "Moments that are too large can reverse the polarisation's sign, as they do in iron.", "In our tests, without rVV10, r²SCAN made most magnetic metals' net moments too large, a few by over half. A weak moment can be several times too large, and even a large one may not be real."], "caution": "Some of these results are doubtful; see the notes after them.", "structure": {"cell": {"a": 7.264, "b": 12.576, "c": 8.179, "beta": 107.18}, "sites": [["Tl", "2a", 0, 0, 0], ["Tl", "4g", 0, 0.3373, 0], ["Mn", "4h", 0, 0.1677, 0.5], ["Hf", "2d", 0, 0.5, 0.5], ["Te", "4i", 0.2331, 0, 0.7018], ["Te", "8j", 0.2344, 0.3332, 0.7031]], "relaxed_in": "r²SCAN+rVV10", "starting_structure": "a calculated one from the Alexandria database"}, "values": {"magnetic_order": "ferromagnetic", "kind_of_order_is_decided_in_this_method": true, "net_moment_μB_per_formula_unit": 9.32, "magnetisation_T": 0.3, "site_moments_μB": {"Mn": 4.37, "Hf": 0.08}, "spin_polarisation_at_fermi_level_percent": 82, "with_spin_orbit": {"sizes_of_spin_moments_μB": {"Mn": 4.37}, "net_spin_moment_μB_per_formula_unit": 9.28}, "without_it_on_the_same_k_points": {"sizes_of_spin_moments_μB": {"Mn": 4.37}, "net_spin_moment_μB_per_formula_unit": 9.25}, "list_of_orders": [{"order": "parallel spins", "energy_meV_per_magnetic_atom": 0}, {"order": "spins opposed in none of the Mn–Mn pairs at 4.17 Å, none at 4.22 Å and half at 8.19 Å", "energy_meV_per_magnetic_atom": 19.3}, {"order": "spins opposed in all of the Mn–Mn pairs at 4.17 Å, none at 4.22 Å and all at 8.19 Å", "energy_meV_per_magnetic_atom": 23}, {"order": "spins opposed in half of the Mn–Mn pairs at 4.17 Å, none at 4.22 Å and half at 8.19 Å", "energy_meV_per_magnetic_atom": 28}]}, "ground_state": {"method": "r²SCAN+rVV10", "program": "dft", "energy_above_hull_meV_per_atom": 14}, "notes_on_the_results": {"notes": ["By their coarse meshes of k-points, the list's energies can be several meV off.", "This is the lowest state found from 11 collinear starts. The list's distances and energies, per Mn, are from rougher runs with fewer k-points, on the structure relaxed from parallel spins. With the two compared states relaxed and with the full k-points, the best other state of short period (spins opposed in all of the pairs at 4.17 Å, none at 4.22 Å and all at 8.19 Å) lies 22 meV per Mn higher. An order that turns over less often, as with two layers up and two down, or unevenly, as with one spin in four, lies closer to parallel spins, at +19.3 meV per Mn in the rougher runs, but isn't counted as the best other state. The list leaves out further states, from +31 up."]}}